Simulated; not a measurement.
{"formula": "BaAl2Te4", "space_group": "P4/nbm", "property": "point defect", "of": {"defect": "Te vacancy"}, "method": {"name": "r²SCAN+rVV10 supercell at one k-point, searched from several starting structures in PBEsol, corrected for its size, and set against HSE06's band edges", "program": "VASP 6.6.1, with our DFT code for the band edges and the permittivity, and pydefect 0.10.1 for the correction", "known_error": "Seven anion vacancies' levels were 0.6 eV from measured ones on average; formation energies were 0.5 eV off for Schottky and Frenkel pairs, nearly all in halides, and a like calculation of neutral oxygen vacancies was 0.8 eV off."}, "notes": ["Charges from +2 to 0 were calculated, in a supercell of 56 atoms whose images lie 13.4 Å apart. There, at one mean-value k-point, away from Γ, VASP relaxed eight defect structures with PBEsol, and then, with r²SCAN+rVV10, the best at each charge that the defect held. A relaxation stops, often at its first step in the second functional, once it is predicted to gain under 4 meV more in the first or 8 meV in the second, and that gain is counted. One that runs out of steps may have up to 50 meV left. The size correction (after Kumagai and Oba) uses a static permittivity of 8.7 to 10.6 by axis.", "Only the nearest neighbours are listed, so longer bonds may be left out.", "The remaining notes are on the crystal's structure and ground state.", "The gap in r²SCAN+rVV10 is typically 20 to 30% too narrow, by our tests.", "With spin–orbit coupling a gap in r²SCAN+rVV10 is usually too narrow, so it needn't be nearer the real one than the gap without."], "caution": "Some of these results are doubtful; see the notes after them.", "structure": {"origin_choice": 2, "cell": {"a": 8.551, "c": 6.709}, "sites": [["Ba", "2a", 0.25, 0.25, 0], ["Al", "2c", 0.75, 0.25, 0], ["Al", "2d", 0.75, 0.25, 0.5], ["Te", "8m", 0.0821, 0.9179, 0.2513]], "relaxed_in": "r²SCAN+rVV10", "starting_structure": "a measured one from the Crystallography Open Database"}, "values": {"host_band_gap_eV": 2.25, "stable_charges": [2, 0], "further_charges_may_be_stable": true, "transition_levels": [{"charges": "+2/0", "above_valence_band_eV": 0.81, "below_conduction_band_eV": 1.44}], "formation_energy_with_fermi_level_at_valence_band_top_eV": {"+2": 0.18, "+1": 1.09, "0": 1.8}, "formation_energy_with_fermi_level_in_mid_gap_eV": 1.8, "growth_for_these_energies": {"favours_the_defect": "most", "chemical_potentials_from_elements_at_0_K_eV": {"Te": -1.07}, "in_equilibrium_with": ["elemental Al", "solid BaTe from the Materials Project"]}, "opposite_growth": {"chemical_potentials_from_elements_at_0_K_eV": {"Te": 0.0}, "in_equilibrium_with": ["elemental Te"], "adds_to_formation_energy_eV": 1.07}, "capture_of_a_carrier": {"charge_before": 2, "captures": "electron", "zero_phonon_line_eV": 1.34, "relaxation_energy_eV": 0.93, "mean_phonon_energy_meV": 7, "huang_rhys_factor": 134.4, "classical_barrier_to_nonradiative_capture_eV": 0.04, "emission_peak_if_radiative_eV": null, "emission_width_at_300_K_eV": null}}, "ground_state": {"method": "r²SCAN+rVV10", "program": "our DFT code", "energy_above_hull_meV_per_atom": 0, "magnetic_order": "none"}, "notes_on_the_results": {"notes": ["Aligned by the mean electrostatic potential, HSE06's valence-band top lies 0.23 eV below r²SCAN+rVV10's, and its conduction-band bottom 0.10 eV above r²SCAN+rVV10's, whose gap is 1.93 eV with the supercell's settings. These values leave out spin–orbit coupling, which narrows the ground state's gap by 0.24 eV. Unless it is said below, a deep level stays put while those edges move, so its depth changes by that edge's shift.", "The level (+2/0) takes more than one electron at once (negative U), and there the charge +1 lies 0.10 eV higher.", "At a charge of +2, one Al atom nearby moves 1.4 Å away from the site, and then has 4 Te at 2.56 to 2.91 Å and 1 Al at 3.04 Å, while one other Al atom moves 1.2 Å away from the site. At a charge of 0, its 2 nearest Al (at first 2.63 Å away) move about 0.25 Å inwards.", "At a charge of +2 the defect can capture an electron from the conduction-band bottom, which frees 1.34 eV. The atoms then move, by 10.4 amu^½ Å in mass-weighted distance, and give 0.93 eV to phonons, so the emission peaks at 0.41 eV. Of that relaxation, 0.06 eV is the correction for the cell's size, mostly for the ions' polarisation beyond it. The motion and its forces are only those within the cell. By the forces that set off that motion, the phonons' mean energy is 7 meV, and so the Huang–Rhys factor is 134. That makes the band 0.19 eV wide at half its height in the cold, and 0.52 eV at 300 K. The two states' parabolas cross 0.04 eV up, which is the classical barrier to capture without light. Any error in HSE06's gap passes into these energies. This capture is at the level (+2/+1), 0.91 eV above the valence-band top and 1.34 eV below the conduction-band bottom. That isn't among the levels above, since the state at a charge of +1 misses being stable by 0.10 eV where it comes nearest. In that state, with one unpaired electron and 68% of the atoms' spin on one Te and two Al, its 2 nearest Al (at first 2.63 Å away) move about 0.1 Å outwards. Stiff modes rule the phonons' mean energy, so the Huang–Rhys factor is a lower bound. By these energies so much of what the capture frees goes to phonons that it would hardly give light, so its peak and width are only for information. In our tests in GaN, this method's emission peaks were 0.15 to 0.9 eV too low.", "No run was made at a negative charge, since the search stops where PBEsol shows no level of the defect's own for more electrons, so such a state isn't ruled out."]}, "run_times": {"this_property": ["Our DFT code, r²SCAN single point, 2 runs (14 atoms): 11 s (24 k-points) and 13 s (72 k-points) on 4 vCPUs (AMD EPYC).", "Our DFT code, r²SCAN single point with band energies (14 atoms, 24 k-points, bands at 34 k-points): 9 s on 16 vCPUs (AMD EPYC).", "Our DFT code, r²SCAN single point with band energies, 2 runs (14 atoms): 11 s (54 k-points, bands at 4 k-points) and 12 s (24 k-points, bands at 11 k-points) on 4 vCPUs (AMD EPYC).", "Our DFT code, HSE06 single point with band energies (14 atoms, 36 k-points, bands at 1 k-point): 1.8 min on 16 vCPUs (Intel Xeon).", "Our DFT code, r²SCAN DFPT Γ-point phonons, permittivity and Born charges with their ground state (14 atoms, 36 k-points, further k-points of its own for the field's response): 14 min on 4 vCPUs (AMD EPYC 7R32).", "pydefect, finite-size charge corrections, 8 runs: 2 to 4 s each on 4 vCPUs, summing to 24 s.", "Its runs, timed or not, include those on the perfect crystal, and any on an element, but not those behind its hull of competing phases."]}}